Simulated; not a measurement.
{"formula": "Hf3N4", "space_group": "R-3m", "property": "effective masses", "method": {"name": "r²SCAN without spin–orbit coupling or phonons, as the bare bands' conductivity masses, averaged over each edge's carriers at 300 K", "program": "The DFT code and BoltzTraP2 26.3.1", "known_error": "In our tests against HSE06 with spin–orbit coupling, r²SCAN's mean masses were 8% off for the electrons of 12 semiconductors and 13% off for the holes of nine, which were mostly too light."}, "notes": ["A carrier's mass is the harmonic mean over directions.", "The distance to the next band is the least at one k-point, among the states within 0.1 eV of the edge.", "Coordinates of k are in the reciprocal axes of the conventional cell.", "The remaining notes are on the crystal's structure and ground state.", "The gap in r²SCAN is typically 20 to 30% too narrow, by our tests."], "caution": "The crystal's structure or ground state is in some doubt; see the notes after the results.", "structure": {"cell": {"a": 3.395, "c": 25.241}, "sites": [["Hf", "3a", 0, 0, 0], ["Hf", "6c", 0, 0, 0.2219], ["N", "6c", 0, 0, 0.1322], ["N", "6c", 0, 0, 0.3781]], "relaxed_in": "r²SCAN", "starting_structure": "a calculated one from the Alexandria database"}, "values": {"electron_mass_mₑ": 0.64, "electron_masses_by_direction_mₑ": {"in the ab plane": 0.58, "along c": 0.79}, "electron_density_of_states_mass_mₑ": 1.9, "effective_density_of_conduction_states_at_300_K_per_cm3": 6.5e+19, "conduction_bottom_at": "zone-boundary point k = (0, 0.5, 1)", "distance_to_the_next_conduction_band_eV": 2.17, "hole_mass_mₑ": 0.44, "hole_masses_by_direction_mₑ": {"in the ab plane": 0.51, "along c": 0.35}, "hole_density_of_states_mass_mₑ": 0.43, "effective_density_of_valence_states_at_300_K_per_cm3": 7.1e+18, "valence_top_at": "Γ", "distance_to_the_next_valence_band_eV": 1.21}, "ground_state": {"method": "r²SCAN", "program": "dft", "energy_above_hull_meV_per_atom": 79, "magnetic_order": "none"}, "notes_on_the_results": {"notes": ["The remaining notes are on the crystal's structure and ground state.", "The crystal lies 79 meV per atom above another structure of this formula, one from OQMD in space group C2/m."]}, "run_times": {"this_property": ["r²SCAN single point with band energies, 5 runs (7 atoms, 121 k-points): from 8 s (bands at 80 k-points) to 18 s (bands at 254 k-points) on 4 vCPUs (AMD EPYC), summing to 68 s.", "BoltzTraP2, band interpolation and Boltzmann transport (7 atoms, 3 bands, 574 irreducible k-points): 8 s on 4 vCPUs (Intel Xeon).", "Together these used 5.1 vCPU-minutes."]}}